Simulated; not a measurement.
{"material": "amorphous Hf₇₄Al₂₆ oxynitride with 34% N", "family": "amorphous high-κ oxides", "design": {"base": "Hf", "second": "Al", "second_percent": 26, "third": null, "third_percent": 0, "fourth": null, "fourth_percent": 0, "nitrogen": 34}, "nominal_atomic_percent": {"Al": 10.01, "Hf": 28.48, "N": 20.91, "O": 40.6}, "method": "The learned potential PET-MAD-S 1.6 cooled 6 melts of about 100 atoms (starting temperature 4200 to 4500 K) at 93 to 98 K/ps, with its pressure corrected to DFT's, to 45% of their starting temperature, and then to 300 K in a few ps. r²SCAN+rVV10 then relaxed each glass's atoms and volume at 0 K. Springs kept the hot anions from pairing. So fast a quench leaves more disorder than a real glass has, and the composition may really crystallise or unmix. VASP then calculated the cells in r²SCAN+rVV10 at one k-point, without spin. A cell counts as relaxed if no force is over 0.15 eV/Å. A learned potential proposes how the ions follow a strain or a field, and directions in which it slides are pinned. That can leave one cell's modulus a fifth too high. The moduli are Voigt's averages, an upper bound. Neighbours are counted within 1.32 times the cation's usual distance to its three nearest anions, and their means are over the cations. The mean bond length averages each kind of bond's median. The formation energy is from the elements' crystals and molecules, whose runs had their own cutoff and k-meshes, with no correction. The electrons' responses are plain r²SCAN's. The spectrum is of independent electrons on a finer mesh, with the empty bands raised by HSE06's shift. Tauc's line is fitted where α is 30,000 to 200,000 per cm, and no gap is given where it ends well below the cells' lowest transitions. The index is at 633 nm, from ε∞ in a finite field, with that spectrum's dispersion.", "check_against_measurements": {"summary": "Against measurements on dense films and bulk glasses of oxides and oxynitrides, this method's mean error, and its root-mean-square error in a change, were: density 1% low and 5% (45 cases); Young's modulus 18% low and 21% (29 cases); index 1% high and 3% (34 cases); dielectric constant κ 3% low and 37% (76 cases); Tauc gap 13% low and 23% (31 cases, and 1 with no value). Over amorphous materials of all sorts, they were 1% high and 2% for 50 bond lengths, and 1% high and 13% for 53 coordination numbers. No formation energy or thermal conductivity was compared.", "properties": {"density": {"bar": "met", "least_change_taken_as_resolved": "12%"}, "Young's modulus": {"bar": "missed, with an error in a change of 21% (23% among films), against a bar of 11% and 64% for predicting no change", "least_change_taken_as_resolved": "26%"}, "refractive index": {"bar": "missed, with an error in a change of 4.1% among films, against a bar of 3.5% and 19% for predicting no change", "least_change_taken_as_resolved": "7%"}, "dielectric constant κ": {"bar": "missed, with an error in a change of 37% (45% among films), against a bar of 15% and 90% for predicting no change", "least_change_taken_as_resolved": "57%"}, "Tauc gap": {"bar": "missed, with an error in a change of 23%, against a bar of 9% and 39% for predicting no change", "least_change_taken_as_resolved": "26%"}, "mean bond length": {"bar": "missed, with an error in a change of 2.7% among films, against a bar of 2% and 22% for predicting no change", "least_change_taken_as_resolved": "4%"}, "mean coordination number": {"bar": "missed, with an error in a change of 13% (15% among films), against a bar of 10% and 69% for predicting no change", "least_change_taken_as_resolved": "17%"}}}, "density_g_per_cm3": {"mean": 8.598, "standard_error": 0.048, "cells": 6}, "youngs_modulus_gpa": {"mean": 163.035, "standard_error": 4.693, "cells": 6}, "refractive_index": {"mean": 2.261, "standard_error": 0.007, "cells": 4}, "static_dielectric_constant": {"mean": 21.996, "standard_error": 1.109, "cells": 4}, "tauc_gap_ev": {"mean": 3.857, "standard_error": 0.022, "cells": 4}, "mean_coordination": {"mean": 5.608, "standard_error": 0.047, "cells": 6}, "mean_bond_length_angstrom": {"mean": 2.071, "standard_error": 0.004, "cells": 6}, "formation_energy_ev_per_atom": {"mean": -2.886, "standard_error": 0.01, "cells": 6}, "reuss_lower_bound_on_youngs_modulus_gpa": 149.844, "neighbours": {"Al": {"N": {"number": 1.533, "median_distance_angstrom": 1.878}, "O": {"number": 2.867, "median_distance_angstrom": 1.809}}, "Hf": {"N": {"number": 2.326, "median_distance_angstrom": 2.132}, "O": {"number": 3.703, "median_distance_angstrom": 2.131}}, "N": {"Al": {"number": 0.73, "median_distance_angstrom": 1.878}, "Hf": {"number": 3.175, "median_distance_angstrom": 2.132}}, "O": {"Al": {"number": 0.702, "median_distance_angstrom": 1.809}, "Hf": {"number": 2.6, "median_distance_angstrom": 2.131}}}, "spectrum": {"note": "Near and below the gap it includes the defect states that so fast a quench leaves.", "photon_energy_ev": [2.9, 3.4, 3.9, 4.4, 4.9, 5.4, 5.9, 6.4, 6.9], "epsilon_2": [0.0, 0.0, 0.075, 0.529, 1.635, 2.745, 3.823, 4.522, 5.076]}, "notes_on_the_results": {"remarks": ["HSE06's highest filled and lowest empty levels at Γ, which may be a defect's, lie 3.65, 3.90, 3.89, 3.75 eV apart in the cells. It puts the six levels on each side of the gap 0.86 eV further apart, on average, than r²SCAN does.", "Tauc's line is fitted to the cells' mean r²SCAN spectrum of independent electrons, raised by that much, where α is 30,000 to 200,000 cm⁻¹. α first reaches 10,000 cm⁻¹ at 4.00 eV and 100,000 cm⁻¹ at 4.75 eV.", "The cells' own indices are 2.261, 2.243, 2.264, 2.275, and those cells' mean density is 8.619 g/cm³."]}, "run_times": ["melt and quench on the learned potential PET-MAD-S 1.6 (with VASP's single points, to correct its pressure), 6 runs (96 to 104 atoms): 4,145 to 5,293 s each on 4 vCPUs (Intel Xeon).", "r²SCAN+rVV10 relaxation in VASP, 6 runs (96 to 104 atoms): 239 to 646 s each on 16 vCPUs (AMD EPYC, Intel Xeon).", "r²SCAN response to a field in VASP, 4 runs (96 to 104 atoms): 720 to 953 s each on 16 vCPUs (Intel Xeon).", "r²SCAN+rVV10 force constants in VASP, 4 runs (96 to 104 atoms): 452 to 934 s each on 16 vCPUs (Intel Xeon).", "r²SCAN+rVV10 elastic constants in VASP, 6 runs (96 to 104 atoms): 806 to 1,087 s each on 16 vCPUs (AMD EPYC, Intel Xeon).", "HSE06 levels in VASP, 4 runs (96 to 104 atoms): 183 to 299 s each on 16 vCPUs (AMD EPYC, Intel Xeon).", "r²SCAN optical spectrum in VASP, 4 runs (96 to 104 atoms): 418 to 773 s each on 16 vCPUs (AMD EPYC, Intel Xeon)."]}